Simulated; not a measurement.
{"formula": "TiFe4Pt", "space_group": "F-43m", "property": "magnetocrystalline anisotropy and orbital moments", "method": {"name": "r²SCAN with spin–orbit coupling, by second variation with a local stand-in for r²SCAN's exchange–correlation kernel in the spins' response", "program": "dft", "known_error": "We haven't tested its orbital moments against measurements."}, "notes": ["Orbital moments are means over a site's atoms, within atomic spheres, in second variation, and positive where parallel to the atom's spin.", "The finest k-mesh has 512 points, with 55 empty bands and a smearing of 0.1 eV.", "The remaining notes are on the crystal's structure and ground state.", "r²SCAN puts the magnetic metals Cr, Fe and Co too low in energy beside many of their compounds, so one that has been made can seem unstable, most of all where that element is among its competing phases.", "r²SCAN can give a metal moments that are too large, or that the real one lacks, and can choose the wrong order."], "values": {"anisotropy_constant_MJ_per_m3": null, "spin_magnetisation_T": 1.38, "orbital_moments_μB": {"spins along a": {"Ti": -0.05, "Fe": 0.061, "Pt": 0.122}}}, "structure": {"cell": {"a": 6.784}, "sites": [["Ti", "4a", 0, 0, 0], ["Fe", "16e", 0.6253, 0.6253, 0.6253], ["Pt", "4c", 0.25, 0.25, 0.25]], "relaxed_in": "r²SCAN", "starting_structure": "a calculated one from the Alexandria database"}, "ground_state": {"method": "r²SCAN", "program": "dft", "energy_above_hull_meV_per_atom": 84, "magnetic_order": "ferrimagnetic"}, "notes_on_the_results": {"notes": ["Spin–orbit coupling is added to the collinear state by second variation. In r²SCAN the spin moments within atomic spheres are Ti −1.03, Fe 2.66, Pt 0.36 μB.", "The crystal and its order are cubic, so to second order in the coupling no direction is favoured. The fourth-order constant that is left isn't calculated. In a metal it is usually some hundredths of a MJ/m³, but can be much more where an atom has a large orbital moment."]}, "run_times": {"this_property": ["r²SCAN single point with force-theorem magnetic anisotropy (6 atoms, 8×8×8 k-mesh, spin-polarised): 45 s on 4 vCPUs (AMD EPYC)."]}}